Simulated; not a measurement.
{"material": "PdBe", "space_group": "Pm-3m (221)", "method": "Plane-wave PAW DFT in our DFT code, on a perfect, fully ordered crystal, which may really be disordered, or stable only at another pressure or temperature. The main method, r²SCAN, relaxed it at 0 K within its space group, and searched its primitive cell for a lower electronic or magnetic state. Its Fermi surface is in r²SCAN, PBEsol, LAK (the meta-GGA of Lebeda, Aschebrock and Kümmel), HSE06 and r²SCAN with spin–orbit coupling, all from that structure and any moments, with no further search. Spin–orbit coupling is left out unless it's named. The interpolated bands were cut into sheets at a row of energies, for a thermal mean at 295 K, and Chambers's formula was summed over the electrons' semiclassical orbits on them, without magnetic breakdown. Except in any section on phonons, the scattering isn't calculated. Every state is assumed to have either the same mean free path λ or the same relaxation time, whose size then cancels from the weak-field Hall coefficient.", "definitions": "The Hall tensor R is that of E = (R B) × J, and is negative for electrons. Its mean is a third of its trace. The Hall density is 1/|eR|, from that mean, and counts the carriers only for a single round pocket. ρλ is the resistivity times an equal path, and its mean is that of the mean conductivity. The Hall mobility is the size of the mean R over the mean resistivity, so in an anisotropic metal it mixes directions. It's left out where the anisotropy is extreme, or puts it above the mobility for every choice of axes. The ballistic conductance is per area of the named plane. x lies along a, y in the plane of a and b, and z at right angles to both.", "tests": "Our tests, as shares of a Hall tensor's largest component (or of 0.5e-10 m³/C, if that is more), for assumed scattering: in the main method, finer meshes and sheets moved about 4,000 metals' tensors at 0 K by a median 0.3%, about one in 100 by over 10%, and the worst by 56%. Our own sum over the triangles stands in for the orbits where the usual sheets failed, where ρλ differs over tenfold between directions, or where the tensors at 0 and 295 K lie very far apart. In PBEsol, VASP with BoltzTraP2 repeated 131 cells of up to 8 atoms within a median 2.5% for equal paths and 5% for equal times, though a tenth were over about 20% off, and the worst 73%. The finer settings moved the mean transverse magnetoresistance at 100 T nm by a median 0.3% of itself and up to 20%, where it's over 0.001%. HSE06's k-mesh is twice as coarse as the others', and neither it nor the phonons' meshes were tested.", "lab_check": "Our Hall coefficients missed their lab check, which was fixed beforehand for equal paths. In 15 nonmagnetic compounds at room temperature, two of them silicides and none an aluminide, the main method's differed from the measured ones by a median 59%, with one sign wrong, and 5 of 14 elements' signs were wrong too. For equal times the compounds' differed by 57%, with no sign wrong. With the phonons' own scattering they differed by 39%, with no sign wrong, in the 14 that gave a value. Most of the measurements are of films or were read off figures, and three doubtful ones were left out. Other studies of three of our worst misses, which we looked for only afterwards, differ from those used by up to tenfold and lie nearer to ours, so these figures may overstate our errors up to twofold.", "series": ["The Be–Pd system: Hall coefficients", "Crystals in Pm-3m with 1 Be and 1 X in the primitive cell: Hall coefficients", "Crystals in Pm-3m with 1 Pd and 1 X in the primitive cell: Hall coefficients"], "doubts": ["Some of these results are doubtful; see the notes after them."], "with_the_phonons'_scattering": {"method": "The linearised Boltzmann equation was solved at 295 K, at each functional's own 0 K lattice and without spin–orbit coupling, with harmonic phonons and their couplings from density-functional perturbation theory. It leaves out thermal expansion, anharmonicity, defects and all other scattering. The mean free path is ρλ over the resistivity, averaged over three axes.", "no_result": {"r²SCAN": "Its harmonic phonons have imaginary modes, of up to 2.4i meV, beside which the scattering has no converged value.", "PBEsol": "Its harmonic phonons have imaginary modes, of up to 2.1i meV, beside which the scattering has no converged value.", "RPBE": "Its harmonic phonons have imaginary modes, of up to 2.1i meV, beside which the scattering has no converged value."}}, "Hall_coefficient_at_295_K_for_assumed_scattering_1e-10_m3_C": {"r²SCAN": {"equal_mean_free_paths": -0.744, "equal_relaxation_times": 0.622}, "PBEsol": {"equal_mean_free_paths": -0.767, "equal_relaxation_times": 0.626}, "LAK": {"equal_mean_free_paths": -0.762, "equal_relaxation_times": 0.645}, "HSE06": {"equal_mean_free_paths": -1.04, "equal_relaxation_times": 0.6}, "r²SCAN with spin–orbit coupling": {"equal_mean_free_paths": -0.76, "equal_relaxation_times": 0.609}}, "its_mean_for_equal_paths": {"sign": "All 5 methods with a value have it negative, though they share that assumption.", "range_across_methods_1e-10_m3_C": 0.296, "as_percent_of_their_mean_size": 36.0, "equal_times_give_the_opposite_sign_in": ["r²SCAN", "PBEsol", "LAK", "HSE06", "r²SCAN with spin–orbit coupling"]}, "by_band_in_r²SCAN_for_equal_paths": {"about": "The bands near the Fermi level, upwards in energy, but for those with next to no part. Two that a screw axis sticks together on a face of the zone count as one.", "bands": [{"percent_of_the_conductivity": 33.9, "part_of_the_mean_Hall_coefficient_1e-10_m3_C": 0.593}, {"percent_of_the_conductivity": 66.1, "part_of_the_mean_Hall_coefficient_1e-10_m3_C": -1.34}]}, "magnetoresistance": {"about": "The rise of the resistivity in a field, in % and to no finer than 0.001, for equal paths. It depends only on the field times the path. A mean is over fields and currents along x, y and z. These values have no lab check.", "transverse_mean": {"r²SCAN": {"100 T nm": 0.71, "1000 T nm": 22.0}, "PBEsol": {"100 T nm": 0.73, "1000 T nm": 22.0}, "LAK": {"100 T nm": 0.67, "1000 T nm": 21.0}, "HSE06": {"100 T nm": 0.83, "1000 T nm": 25.0}, "r²SCAN with spin–orbit coupling": {"100 T nm": 0.69, "1000 T nm": 22.0}}, "longitudinal_mean": {"r²SCAN": {"100 T nm": 0.079, "1000 T nm": 2.3}, "PBEsol": {"100 T nm": 0.078, "1000 T nm": 2.2}, "LAK": {"100 T nm": 0.076, "1000 T nm": 2.3}, "HSE06": {"100 T nm": 0.084, "1000 T nm": 2.3}, "r²SCAN with spin–orbit coupling": {"100 T nm": 0.082, "1000 T nm": 2.5}}}, "Fermi_surface": {"r²SCAN": {"rho_lambda_1e-16_ohm_m2": 7.97, "mean_speed_1e5_m_s": 8.65, "ballistic_conductance_1e15_S_m2": {"(001)": 0.932, "(110)": 0.925, "(111)": 0.961}}, "PBEsol": {"rho_lambda_1e-16_ohm_m2": 8.06, "mean_speed_1e5_m_s": 8.24, "ballistic_conductance_1e15_S_m2": {"(001)": 0.924, "(110)": 0.915, "(111)": 0.949}}, "LAK": {"rho_lambda_1e-16_ohm_m2": 8.01, "mean_speed_1e5_m_s": 8.72, "ballistic_conductance_1e15_S_m2": {"(001)": 0.934, "(110)": 0.92, "(111)": 0.954}}, "HSE06": {"rho_lambda_1e-16_ohm_m2": 8.44, "mean_speed_1e5_m_s": 10.0, "ballistic_conductance_1e15_S_m2": {"(001)": 0.9, "(110)": 0.875, "(111)": 0.9}}, "r²SCAN with spin–orbit coupling": {"rho_lambda_1e-16_ohm_m2": 8.03, "mean_speed_1e5_m_s": 8.59, "ballistic_conductance_1e15_S_m2": {"(001)": 0.922, "(110)": 0.918, "(111)": 0.955}}}, "at_0_K": {"Hall_coefficient_1e-10_m3_C": {"r²SCAN": {"equal_mean_free_paths": -0.664, "equal_relaxation_times": 0.621}}, "largest_change_of_a_component_with_finer_meshes_and_sheets_in_r²SCAN": {"equal_mean_free_paths": {"1e-10_m3_C": 0.001, "percent_of_the_largest_component": 0.1}, "equal_relaxation_times": {"1e-10_m3_C": 0.001, "percent_of_the_largest_component": 0.2}}}, "second_code": {"method": "VASP 6.6.1's PBEsol bands on the same structure, interpolated by BoltzTraP2 and summed at 295 K by our own code. That interpolation converges slowly where bands cross, so its values on a coarser mesh are given too.", "Hall_coefficient_1e-10_m3_C_from_6545_distinct_k_points": {"equal_mean_free_paths": -0.77, "equal_relaxation_times": 0.637}, "Hall_coefficient_1e-10_m3_C_from_2925_distinct_k_points": {"equal_mean_free_paths": -0.751, "equal_relaxation_times": 0.663}, "largest_difference_from_dft's_PBEsol_as_percent_of_its_largest_component": {"equal_mean_free_paths": 0.4, "equal_relaxation_times": 1.8}}, "copper_calculated_likewise": {"Hall_coefficient_at_295_K_1e-10_m3_C": {"with_the_phonons'_scattering": {"r²SCAN": -0.399, "PBEsol": -0.389, "RPBE": -0.477}, "equal_mean_free_paths": {"r²SCAN": -0.357, "PBEsol": -0.358, "LAK": -0.35, "HSE06": -0.375}, "equal_relaxation_times": {"r²SCAN": -0.452, "PBEsol": -0.453, "LAK": -0.444, "HSE06": -0.472}}, "transverse_magnetoresistance_at_100_T_nm_percent": {"r²SCAN": 0.027, "PBEsol": 0.027, "LAK": 0.027, "HSE06": 0.028}}, "structure_in_r²SCAN": {"conventional_cell": {"lengths_A": [2.8129, 2.8129, 2.8129], "angles_deg": [90.0, 90.0, 90.0]}, "primitive_vectors_A": [[2.8129, 0.0, 0.0], [0.0, 2.8129, 0.0], [0.0, 0.0, 2.8129]], "fractional_sites": [["Pd", 0.0, 0.0, 0.0], ["Be", 0.5, 0.5, 0.5]]}, "notes_on_the_results": {"doubts": ["Its lattice has imaginary harmonic phonons at 295 K in r²SCAN, PBEsol and RPBE, of up to 2.4i meV. Whether the real crystal keeps this structure wasn't calculated.", "The mean Hall coefficient's sign depends on the scattering: r²SCAN's for equal paths is the opposite of that for equal times, and so may be wrong."]}, "run_times": ["r²SCAN relaxation of the crystal, with a search for lower electronic states, in our DFT code (2 atoms): 19 s on 32 vCPUs (AMD EPYC 9755).", "r²SCAN Fermi sheets at 295 K, with their orbits in a magnetic field, in our DFT code (2 atoms): 81 s on 16 vCPUs (AMD EPYC 9755).", "r²SCAN Fermi sheets at 0 K, with their orbits in a magnetic field, in our DFT code, 2 runs (2 atoms): 11 to 15 s each on 16 vCPUs (AMD EPYC 9755, Intel Xeon).", "PBEsol Fermi sheets at 295 K, with their orbits in a magnetic field, in our DFT code (2 atoms): 72 s on 16 vCPUs (Intel Xeon).", "LAK Fermi sheets at 295 K, with their orbits in a magnetic field, in our DFT code (2 atoms): 60 s on 16 vCPUs (AMD EPYC 9755).", "HSE06 Fermi sheets at 295 K, with their orbits in a magnetic field, in our DFT code (2 atoms): 29 s on 16 vCPUs (AMD EPYC 9R45).", "r²SCAN with spin–orbit coupling Fermi sheets at 295 K, with their orbits in a magnetic field, in our DFT code (2 atoms): 38 s on 16 vCPUs (AMD EPYC 9R45).", "r²SCAN phonons and their Hall coefficient, in our DFT code (2 atoms): 188 s on 32 vCPUs (Intel Xeon).", "PBEsol relaxation of the crystal, with a search for lower electronic states, in our DFT code (2 atoms): 13 s on 32 vCPUs (Intel Xeon).", "PBEsol phonons and their Hall coefficient, in our DFT code (2 atoms): 321 s on 32 vCPUs (Intel Xeon).", "RPBE relaxation of the crystal, with a search for lower electronic states, in our DFT code (2 atoms): 25 s on 32 vCPUs (Intel Xeon).", "RPBE phonons and their Hall coefficient, in our DFT code (2 atoms): 152 s on 32 vCPUs (AMD EPYC)."]}